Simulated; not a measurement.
{"formula": "C14H10Li2O6", "space_group": "P2_1/c", "property": "phonon spectrum", "method": {"name": "harmonic phonons by finite displacements in r²SCAN+rVV10", "program": "The DFT code for the forces and phonopy 4.13 for the interpolation, with our own scripts for the force constants and sums", "known_error": "In our tests of r²SCAN on insulators without moments, the highest optical frequency at Γ, without any longitudinal shift, was typically 1.3% from the measured one (91 crystals) and the entropy at 298 K 1.2% (62), with nine in ten within about 6 and 4%, but one soft polar mode was 30% too low."}, "notes": ["The force constants are from frozen waves at 8 distinct wavevectors, on a superlattice that is at least 10 Å across.", "The LO–TO splitting is from Born charges and ε∞ found by perturbation theory with r²SCAN.", "The optical frequencies at Γ are without the shift of the longitudinal modes.", "The sums over the modes are given whether or not the crystal survives to each temperature, and leave out anharmonicity and thermal expansion.", "An instability between the calculated wavevectors could be missed, as could a weak one to a uniform strain.", "The Debye temperature is that of a Debye spectrum with the same mean frequency, and can lie far from the usual one, which rests on the sound waves.", "Wavevectors q are in the reciprocal axes of the conventional cell.", "The remaining notes are on the crystal's structure and ground state.", "The gap in r²SCAN+rVV10 is typically 20 to 30% too narrow, by our tests."], "caution": "Some of these results are doubtful; see the notes after them.", "structure": {"cell": {"a": 8.031, "b": 5.059, "c": 14.655, "beta": 95.41}, "sites": [["Li", "4e", 0.007, 0.0421, 0.091], ["H", "4e", 0.0126, 0.1022, 0.3369], ["H", "4e", 0.0761, 0.7283, 0.7433], ["H", "4e", 0.2297, 0.0767, 0.5972], ["H", "4e", 0.2855, 0.1697, 0.288], ["H", "4e", 0.4071, 0.7208, 0.1974], ["C", "4e", 0.2838, 0.6663, 0.8779], ["C", "4e", 0.3206, 0.0295, 0.9959], ["C", "4e", 0.3635, 0.1069, 0.6053], ["C", "4e", 0.3644, 0.0362, 0.331], ["C", "4e", 0.3886, 0.6625, 0.4372], ["C", "4e", 0.4351, 0.1953, 0.0567], ["C", "4e", 0.4647, 0.5639, 0.161], ["O", "4e", 0.0537, 0.7365, 0.6767], ["O", "4e", 0.1226, 0.6878, 0.8645], ["O", "4e", 0.1663, 0.0596, 0.9991]], "relaxed_in": "r²SCAN+rVV10", "starting_structure": "a measured one from the Crystallography Open Database"}, "values": {"has_imaginary_modes": null, "highest_frequency_cm-1": 3516, "optical_frequencies_at_gamma_cm-1": [33, 53, 60, 72, 85, 86, 91, 100, 105, 108, 111, 114, 130, 131, 135, 140, 146, 148, 149, 180, 188, 189, 190, 194, 203, 206, 211, 224, 226, 227, 250, 261, 265, 280, 285, 285, 294, 338, 341, 348, 353, 384, 385, 388, 389, 423, 426, 432, 438, 446, 446, 477, 477, 477, 479, 481, 487, 502, 510, 515, 517, 521, 527, 532, 537, 557, 561, 567, 571, 576, 580, 597, 603, 631, 635, 636, 637, 669, 672, 673, 680, 698, 701, 713, 714, 720, 724, 730, 732, 733, 735, 784, 787, 788, 788, 794, 797, 825, 826, 830, 846, 848, 855, 866, 868, 872, 872, 924, 924, 925, 929, 929, 932, 981, 982, 1014, 1014, 1016, 1017, 1082, 1082, 1092, 1094, 1115, 1117, 1172, 1173, 1174, 1176, 1196, 1199, 1207, 1208, 1271, 1276, 1279, 1287, 1362, 1370, 1388, 1391, 1391, 1403, 1405, 1406, 1432, 1437, 1451, 1452, 1458, 1464, 1467, 1468, 1545, 1545, 1554, 1554, 1575, 1576, 1595, 1600, 1624, 1625, 1642, 1647, 1649, 1655, 1688, 1690, 3148, 3148, 3149, 3149, 3177, 3177, 3178, 3178, 3205, 3205, 3205, 3205, 3316, 3316, 3317, 3318, 3454, 3455, 3475, 3506], "highest_longitudinal_frequency_at_gamma_cm-1": 3516, "frequencies_at_zone_boundary_cm-1": {"q = (0, 0, 1/2)": [22, 22, 33, 33, 52, 52, 68, 68, 90, 90, 104, 104, 108, 108, 126, 126, 132, 132, 143, 143, 149, 149, 182, 182, 186, 186, 203, 203, 213, 213, 220, 220, 239, 239, 270, 270, 279, 279, 292, 292, 340, 340, 350, 350, 385, 385, 388, 388, 424, 424, 435, 435, 446, 446, 477, 477, 478, 478, 484, 484, 509, 509, 517, 517, 524, 524, 537, 537, 559, 559, 569, 569, 578, 578, 600, 600, 633, 633, 637, 637, 672, 672, 679, 679, 699, 699, 713, 713, 723, 723, 731, 731, 736, 736, 785, 785, 788, 788, 795, 795, 825, 825, 837, 837, 855, 855, 867, 867, 872, 872, 924, 924, 926, 926, 931, 931, 981, 981, 1014, 1014, 1016, 1016, 1082, 1082, 1093, 1093, 1116, 1116, 1173, 1173, 1174, 1174, 1199, 1199, 1208, 1208, 1277, 1277, 1288, 1288, 1366, 1366, 1390, 1390, 1403, 1403, 1406, 1406, 1437, 1437, 1451, 1451, 1462, 1462, 1468, 1468, 1545, 1545, 1554, 1554, 1575, 1575, 1598, 1598, 1625, 1625, 1647, 1647, 1650, 1650, 1689, 1689, 3148, 3148, 3149, 3149, 3177, 3177, 3178, 3178, 3205, 3205, 3205, 3205, 3316, 3316, 3318, 3318, 3455, 3455, 3507, 3507], "q = (1/2, 0, 0)": [31, 49, 53, 55, 62, 64, 66, 90, 90, 91, 100, 102, 108, 117, 120, 130, 133, 137, 139, 154, 157, 159, 179, 184, 184, 187, 194, 205, 207, 214, 221, 228, 235, 252, 259, 266, 276, 278, 289, 292, 344, 345, 353, 357, 369, 370, 372, 374, 421, 422, 446, 446, 469, 470, 477, 478, 484, 487, 488, 491, 494, 502, 512, 517, 526, 532, 532, 535, 549, 553, 558, 559, 578, 583, 587, 592, 638, 641, 642, 646, 670, 674, 675, 676, 703, 705, 708, 716, 724, 729, 729, 731, 731, 735, 791, 791, 792, 794, 795, 796, 820, 830, 838, 838, 841, 863, 866, 866, 875, 875, 924, 924, 929, 931, 932, 934, 981, 982, 1014, 1014, 1016, 1016, 1082, 1084, 1093, 1094, 1116, 1117, 1172, 1174, 1174, 1174, 1198, 1199, 1206, 1207, 1274, 1276, 1277, 1280, 1366, 1366, 1392, 1393, 1393, 1395, 1407, 1409, 1432, 1435, 1452, 1455, 1458, 1462, 1466, 1476, 1550, 1552, 1553, 1556, 1568, 1570, 1606, 1616, 1636, 1637, 1640, 1648, 1649, 1653, 1689, 1690, 3148, 3148, 3149, 3149, 3177, 3177, 3178, 3178, 3205, 3205, 3205, 3205, 3315, 3318, 3318, 3331, 3454, 3459, 3479, 3490], "q = (0, 1/2, 1/2)": [34, 34, 60, 60, 82, 82, 85, 85, 100, 100, 104, 104, 114, 114, 128, 128, 149, 149, 152, 152, 156, 156, 172, 172, 192, 192, 195, 195, 210, 210, 226, 226, 226, 226, 261, 261, 269, 269, 292, 292, 338, 338, 346, 346, 386, 386, 388, 388, 427, 427, 441, 441, 442, 442, 478, 478, 478, 478, 484, 484, 499, 499, 509, 509, 537, 537, 539, 539, 558, 558, 570, 570, 577, 577, 606, 606, 635, 635, 637, 637, 688, 688, 692, 692, 699, 699, 711, 711, 711, 711, 718, 718, 732, 732, 785, 785, 790, 790, 792, 792, 824, 824, 830, 830, 850, 850, 871, 871, 872, 872, 924, 924, 928, 928, 931, 931, 982, 982, 1015, 1015, 1015, 1015, 1081, 1081, 1093, 1093, 1116, 1116, 1173, 1173, 1175, 1175, 1198, 1198, 1208, 1208, 1274, 1274, 1278, 1278, 1366, 1366, 1388, 1388, 1395, 1395, 1407, 1407, 1435, 1435, 1452, 1452, 1459, 1459, 1470, 1470, 1543, 1543, 1557, 1557, 1575, 1575, 1594, 1594, 1626, 1626, 1640, 1640, 1672, 1672, 1673, 1673, 3149, 3149, 3149, 3149, 3177, 3177, 3178, 3178, 3205, 3205, 3205, 3205, 3324, 3324, 3329, 3329, 3464, 3464, 3467, 3467], "q = (0, 1/2, 0)": [34, 34, 60, 60, 69, 69, 99, 99, 103, 103, 104, 104, 110, 110, 125, 125, 150, 150, 151, 151, 154, 154, 174, 174, 192, 192, 195, 195, 210, 210, 220, 220, 233, 233, 261, 261, 268, 268, 292, 292, 339, 339, 346, 346, 386, 386, 388, 388, 427, 427, 441, 441, 443, 443, 477, 477, 478, 478, 485, 485, 499, 499, 509, 509, 536, 536, 540, 540, 558, 558, 570, 570, 577, 577, 606, 606, 635, 635, 637, 637, 687, 687, 693, 693, 699, 699, 710, 710, 713, 713, 717, 717, 733, 733, 785, 785, 789, 789, 794, 794, 824, 824, 830, 830, 850, 850, 871, 871, 873, 873, 924, 924, 928, 928, 931, 931, 982, 982, 1015, 1015, 1015, 1015, 1082, 1082, 1093, 1093, 1116, 1116, 1173, 1173, 1175, 1175, 1198, 1198, 1208, 1208, 1274, 1274, 1278, 1278, 1366, 1366, 1388, 1388, 1395, 1395, 1407, 1407, 1435, 1435, 1452, 1452, 1459, 1459, 1470, 1470, 1543, 1543, 1557, 1557, 1575, 1575, 1594, 1594, 1626, 1626, 1640, 1640, 1672, 1672, 1673, 1673, 3149, 3149, 3149, 3149, 3177, 3177, 3178, 3178, 3205, 3205, 3205, 3205, 3324, 3324, 3329, 3329, 3463, 3463, 3467, 3467], "q = (1/2, 0, 1/2)": [45, 45, 58, 58, 64, 64, 68, 68, 89, 89, 100, 100, 117, 117, 128, 128, 135, 135, 144, 144, 158, 158, 180, 180, 186, 186, 199, 199, 215, 215, 220, 220, 243, 243, 265, 265, 275, 275, 291, 291, 345, 345, 355, 355, 370, 370, 373, 373, 421, 421, 446, 446, 469, 469, 477, 477, 485, 485, 489, 489, 497, 497, 517, 517, 527, 527, 536, 536, 548, 548, 559, 559, 580, 580, 590, 590, 641, 641, 643, 643, 673, 673, 675, 675, 704, 704, 710, 710, 728, 728, 729, 729, 733, 733, 791, 791, 792, 792, 796, 796, 824, 824, 839, 839, 852, 852, 866, 866, 876, 876, 924, 924, 929, 929, 933, 933, 981, 981, 1014, 1014, 1016, 1016, 1083, 1083, 1093, 1093, 1117, 1117, 1173, 1173, 1174, 1174, 1198, 1198, 1207, 1207, 1274, 1274, 1280, 1280, 1367, 1367, 1389, 1389, 1396, 1396, 1408, 1408, 1434, 1434, 1454, 1454, 1460, 1460, 1471, 1471, 1551, 1551, 1555, 1555, 1569, 1569, 1613, 1613, 1638, 1638, 1642, 1642, 1649, 1649, 1690, 1690, 3148, 3148, 3149, 3149, 3177, 3177, 3178, 3178, 3205, 3205, 3205, 3205, 3316, 3316, 3324, 3324, 3457, 3457, 3483, 3483], "q = (1/2, 1/2, 1/2)": [60, 60, 70, 70, 89, 89, 90, 90, 101, 101, 108, 108, 122, 122, 123, 123, 129, 129, 155, 155, 161, 161, 185, 185, 190, 190, 198, 198, 208, 208, 219, 219, 240, 240, 257, 257, 264, 264, 294, 294, 340, 340, 351, 351, 370, 370, 376, 376, 424, 424, 441, 441, 471, 471, 476, 476, 478, 478, 488, 488, 492, 492, 508, 508, 539, 539, 543, 543, 548, 548, 558, 558, 578, 578, 592, 592, 643, 643, 643, 643, 689, 689, 692, 692, 702, 702, 710, 710, 712, 712, 720, 720, 732, 732, 792, 792, 792, 792, 795, 795, 822, 822, 826, 826, 841, 841, 869, 869, 874, 874, 924, 924, 931, 931, 933, 933, 981, 981, 1014, 1014, 1015, 1015, 1081, 1081, 1093, 1093, 1117, 1117, 1173, 1173, 1175, 1175, 1198, 1198, 1207, 1207, 1272, 1272, 1278, 1278, 1366, 1366, 1389, 1389, 1393, 1393, 1408, 1408, 1438, 1438, 1453, 1453, 1460, 1460, 1470, 1470, 1549, 1549, 1552, 1552, 1565, 1565, 1602, 1602, 1634, 1634, 1634, 1634, 1672, 1672, 1673, 1673, 3149, 3149, 3149, 3149, 3177, 3177, 3178, 3178, 3205, 3205, 3205, 3205, 3326, 3326, 3326, 3326, 3464, 3464, 3466, 3466], "q = (1/2, 1/2, 0)": [63, 63, 71, 71, 80, 80, 93, 93, 99, 99, 112, 112, 121, 121, 126, 126, 128, 128, 152, 152, 162, 162, 185, 185, 193, 193, 195, 195, 208, 208, 222, 222, 235, 235, 259, 259, 264, 264, 294, 294, 339, 339, 351, 351, 370, 370, 376, 376, 423, 423, 441, 441, 472, 472, 475, 475, 479, 479, 487, 487, 492, 492, 508, 508, 539, 539, 543, 543, 548, 548, 558, 558, 578, 578, 592, 592, 642, 642, 644, 644, 689, 689, 693, 693, 702, 702, 710, 710, 712, 712, 720, 720, 733, 733, 790, 790, 793, 793, 795, 795, 822, 822, 826, 826, 841, 841, 869, 869, 875, 875, 924, 924, 931, 931, 933, 933, 981, 981, 1014, 1014, 1015, 1015, 1081, 1081, 1093, 1093, 1117, 1117, 1173, 1173, 1175, 1175, 1198, 1198, 1207, 1207, 1272, 1272, 1278, 1278, 1366, 1366, 1389, 1389, 1393, 1393, 1408, 1408, 1438, 1438, 1453, 1453, 1460, 1460, 1470, 1470, 1549, 1549, 1552, 1552, 1565, 1565, 1602, 1602, 1634, 1634, 1634, 1634, 1672, 1672, 1673, 1673, 3149, 3149, 3149, 3149, 3177, 3177, 3178, 3178, 3205, 3205, 3205, 3205, 3326, 3326, 3327, 3327, 3463, 3463, 3466, 3466]}, "dispersion_cm-1": {"(ζ, 0, 0)": {"ζ = 0": [0, 0, 0, 33, 53, 60, 72, 85, 86, 91, 100, 105, 108, 111, 114, 130, 131, "…", 3331, 3454, 3455, 3491, 3506], "ζ = 1/4*": [14, 22, 53, 58, 61, 68, 72, 78, 86, 93, 97, 103, 104, 115, 119, "…", 3331, 3454, 3456, 3490, 3493], "ζ = 1/2": [31, 49, 53, 55, 62, 64, 66, 90, 90, 91, 100, 102, 108, 117, 120, "…", 3331, 3454, 3459, 3479, 3490]}, "(0, ζ, 0)": {"ζ = 0": [0, 0, 0, 33, 53, 60, 72, 85, 86, 91, 101, 105, 108, 111, 114, 130, 131, "…", 3330, 3454, 3455, 3475, 3506], "ζ = 1/4": [19, 35, 44, 49, 53, 75, 82, 87, 94, 96, 100, 103, 114, 117, 122, "…", 3331, 3457, 3457, 3472, 3486], "ζ = 1/2": [34, 34, 60, 60, 69, 69, 99, 99, 103, 103, 104, 104, 110, 110, 125, 125, 150, 150, 151, 151, 154, 154, 174, 174, 192, 192, 195, 195, 210, 210, "…", 3205, 3205, 3324, 3324, 3329, 3329, 3463, 3463, 3467, 3467]}, "(0, 0, ζ)": {"ζ = 0": [0, 0, 0, 33, 53, 60, 72, 85, 86, 91, 100, 105, 108, 111, 114, 130, 131, "…", 3318, 3454, 3455, 3506, 3507], "ζ = 1/4*": [12, 17, 26, 30, 47, 63, 70, 73, 87, 94, 101, 105, 107, 108, 121, "…", 3318, 3454, 3455, 3506, 3507], "ζ = 1/2": [22, 22, 33, 33, 52, 52, 68, 68, 90, 90, 104, 104, 108, 108, 126, 126, 132, 132, 143, 143, 149, 149, 182, 182, 186, 186, 203, 203, 213, 213, "…", 3205, 3205, 3316, 3316, 3318, 3318, 3455, 3455, 3507, 3507]}}, "density_of_states": {"bin_width_cm-1": 200, "percent_of_modes": [14, 11, 14, 13, 9, 8, 6, 9, 5, 0, 0, 0, 0, 0, 0, 4, 4, 2]}, "mean_frequency_cm-1": 1020, "mean_frequency_by_element_cm-1": {"Li": 448, "H": 1667, "C": 882, "O": 456}, "debye_temperature_of_the_mean_frequency_K": 1957, "widest_gap_cm-1": 1458, "branch_groups": [{"branches": 40, "range_cm-1": [0, 295], "kinetic_energy_percent": {"O": 49, "C": 41}}, {"branches": 4, "range_cm-1": [338, 357], "kinetic_energy_percent": {"O": 43, "C": 30, "Li": 24}}, {"branches": 4, "range_cm-1": [367, 389], "kinetic_energy_percent": {"C": 41, "Li": 32, "O": 23}}, {"branches": 28, "range_cm-1": [419, 608], "kinetic_energy_percent": {"C": 42, "Li": 27, "O": 24}}, {"branches": 4, "range_cm-1": [631, 646], "kinetic_energy_percent": {"C": 57, "O": 23, "H": 12}}, {"branches": 14, "range_cm-1": [669, 738], "kinetic_energy_percent": {"H": 62, "C": 31}}, {"branches": 6, "range_cm-1": [784, 798], "kinetic_energy_percent": {"C": 64, "H": 28}}, {"branches": 10, "range_cm-1": [820, 885], "kinetic_energy_percent": {"H": 49, "C": 44}}, {"branches": 6, "range_cm-1": [923, 934], "kinetic_energy_percent": {"C": 51, "H": 47}}, {"branches": 2, "range_cm-1": [981, 982], "kinetic_energy_percent": {"C": 74, "O": 15, "H": 11}}, {"branches": 4, "range_cm-1": [1014, 1017], "kinetic_energy_percent": {"H": 74, "C": 26}}, {"branches": 2, "range_cm-1": [1081, 1085], "kinetic_energy_percent": {"C": 68, "H": 20, "O": 12}}, {"branches": 2, "range_cm-1": [1092, 1094], "kinetic_energy_percent": {"C": 58, "H": 41}}, {"branches": 2, "range_cm-1": [1115, 1118], "kinetic_energy_percent": {"H": 53, "C": 45}}, {"branches": 4, "range_cm-1": [1172, 1176], "kinetic_energy_percent": {"H": 76, "C": 23}}, {"branches": 2, "range_cm-1": [1196, 1199], "kinetic_energy_percent": {"C": 56, "H": 43}}, {"branches": 2, "range_cm-1": [1206, 1208], "kinetic_energy_percent": {"C": 53, "H": 44}}, {"branches": 4, "range_cm-1": [1271, 1293], "kinetic_energy_percent": {"C": 75, "H": 22}}, {"branches": 2, "range_cm-1": [1362, 1370], "kinetic_energy_percent": {"C": 62, "H": 20, "O": 18}}, {"branches": 6, "range_cm-1": [1386, 1409], "kinetic_energy_percent": {"C": 86}}, {"branches": 2, "range_cm-1": [1432, 1441], "kinetic_energy_percent": {"C": 75, "H": 22}}, {"branches": 6, "range_cm-1": [1451, 1476], "kinetic_energy_percent": {"C": 73, "H": 18}}, {"branches": 4, "range_cm-1": [1543, 1557], "kinetic_energy_percent": {"C": 83, "H": 10}}, {"branches": 2, "range_cm-1": [1565, 1576], "kinetic_energy_percent": {"C": 80, "O": 13}}, {"branches": 2, "range_cm-1": [1594, 1618], "kinetic_energy_percent": {"C": 86}}, {"branches": 8, "range_cm-1": [1624, 1690], "kinetic_energy_percent": {"H": 49, "C": 43}}, {"branches": 4, "range_cm-1": [3148, 3149], "kinetic_energy_percent": {"H": 92}}, {"branches": 4, "range_cm-1": [3177, 3178], "kinetic_energy_percent": {"H": 92}}, {"branches": 4, "range_cm-1": [3205, 3205], "kinetic_energy_percent": {"H": 92}}, {"branches": 4, "range_cm-1": [3315, 3331], "kinetic_energy_percent": {"H": 94}}, {"branches": 4, "range_cm-1": [3454, 3516], "kinetic_energy_percent": {"H": 94}}], "zero_point_energy_meV_per_atom": 189.7, "vibrational_free_energy_meV_per_atom": {"50 K": 190, "100 K": 189, "200 K": 184, "298 K": 176, "600 K": 130, "1000 K": 29}, "vibrational_entropy_J_per_K_mol_atoms": {"50 K": 0.9, "100 K": 2.7, "200 K": 6.4, "298 K": 9.9, "600 K": 19.3, "1000 K": 28.7}, "isochoric_heat_capacity_J_per_K_mol_atoms": {"50 K": 1.7, "100 K": 3.7, "200 K": 7.2, "298 K": 10.3, "600 K": 16.6, "1000 K": 20.2}, "isochoric_specific_heat_at_298_K_J_per_g_K": 1.15, "mean_on_site_force_constant_N_per_m": {"Li": 90, "H": 239, "C": 772, "O": 449}, "rms_displacement_along_one_axis_at_298_K_Å": null, "rms_displacement_along_one_axis_at_0_K_Å": null, "rms_displacement_by_axis_at_298_K_Å": null}, "ground_state": {"method": "r²SCAN+rVV10", "program": "dft", "energy_above_hull_meV_per_atom": 166, "magnetic_order": "none"}, "notes_on_the_results": {"notes": ["No mode is imaginary at the wavevectors that were calculated. Between them the interpolation dips to 23i cm⁻¹ in a few modes, which is probably its own error. Calculated directly at q = (0, 1/4, 0), where it gave 23i, the lowest mode is 19 cm⁻¹.", "The mode of 22 cm⁻¹ at q = (0, 0, 1/2) is within the calculation's noise of zero, and so might be imaginary.", "The zone's boundary is listed only where a wave doubles the cell. The softest mode there has 59% of its kinetic energy on C and 33% on O, and moves the atoms mostly along a.", "The displacements are unsettled and may be far off, and the sums at 50 to 200 K are less sure than the rest, since they rest on the longest waves, which the interpolation makes too soft.", "The dispersion's lines are in the reciprocal axes of the conventional cell, and run from Γ up to the wave that doubles the primitive cell. A point with * is interpolated, which is least sure for the lowest branches, and can make a real mode imaginary. At ζ = 0 the longitudinal modes have their shift for that direction. Here the interpolation may well make the lowest modes too soft. Only the lowest and the highest modes are listed, and … stands for the rest."]}, "run_times": {"this_property": ["r²SCAN+rVV10 single point, 483 runs: from 12 s (64 atoms, 48 k-points) to 2.5 min (256 atoms, 12 k-points) on 16 vCPUs, summing to 5.0 h.", "r²SCAN DFPT permittivity and Born charges with their ground state (64 atoms, 48 k-points, further k-points of its own for the field's response): 31 s on 16 vCPUs (AMD EPYC).", "phonopy, phonon spectrum and thermal properties from given force constants (64 atoms): 25 s on 4 vCPUs (AMD EPYC).", "phonopy, phonon density of states from given force constants (64 atoms): 7 s on 4 vCPUs (AMD EPYC).", "phonopy, phonon dispersion from given force constants (64 atoms): 3 s on 4 vCPUs (AMD EPYC).", "Together these used 81 vCPU-hours."]}}